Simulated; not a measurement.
{"title": "Dissociative adsorption, on bare monoclinic ZrO₂(-111): H₂O dissociates at a bond to H", "sort": "dissociative adsorption", "process": "Steps of this sort occur in chemical vapour and atomic layer deposition. These molecules and this surface are one of many combinations that were calculated for comparison, and need not be a working process.", "equation": "H₂O → OH* + H*", "notation": "A star marks what is bound to the surface.", "surface": "bare monoclinic ZrO₂(-111)", "molecules": ["H₂O, water"], "series": [{"series": "on several surfaces: H₂O dissociates at a bond to H", "what_changes": "the surface", "here": "bare monoclinic ZrO₂(-111)"}, {"series": "on bare monoclinic ZrO₂(-111): HY dissociates at a bond to H", "what_changes": "the molecule HY", "here": "H₂O"}], "method": {"slab": "The slab was cut from the bulk crystal, with 3 trilayers, of which the lowest is held. Its back is bare and relaxed. The cell has r²SCAN+rVV10's own lattice constants. For this record DFT relaxed all but the 36 held atoms of the slab's 108 (Zr₃₆O₇₂), in a periodic cell of 11.97 by 12.18 Å at 114° (1.33 nm²) that is 22.5 Å high. Any DFT that went into making the slab beforehand, as for its lattice constants, was done in our DFT code, another plane-wave PAW code.", "dft": "Plane-wave PAW DFT in VASP 6.6.1, with a cutoff of 500 eV, the Γ point alone, Gaussian smearing of 0.01 eV and a dipole correction. Each gas is one molecule in a box, at the same cutoff. The PAW datasets are VASP's H_GW, O_GW_new and Zr_sv_GW, whose projectors are applied in real space on slabs. Structures were converged on r²SCAN+rVV10's own forces, to 0.03 eV/Å unless a doubt says otherwise, by our optimiser, in which a learned potential only chooses the next point, or for some of this step's minima by a preconditioned L-BFGS on DFT's forces alone. Each energy is then a single point from a fresh start, with its total moment held at a whole number. Where a closed shell on a slab had orbitals that polarise easily, or a narrow gap, a start with opposed moments was tried too, and a triplet if that won, if the gap was narrow or, in r²SCAN+rVV10, if one atom had filled and empty levels close together. A molecule with a small gap was tried at other total moments. Other methods began from r²SCAN+rVV10's moments, and on a slab kept an open shell's total. The lowest state is given, and that search can miss a lower one. The values in HSE06-D3(BJ), rev-vdW-DF2 and RPBE are such single points on r²SCAN+rVV10's structures, and not those methods' own minima or saddles. RPBE has no dispersion term, so can put a state that dispersion binds, as it does a large adsorbed molecule, far too high. Short launches in RPBE start each run, seed its spins, and print the charges of r²SCAN+rVV10's orbitals, which they then hold still. Their energies and forces, of which VASP can warn, aren't used.", "search": "Paths were searched with the potential PET-MAD (PET-MAD-S 1.6, learned from r²SCAN without spin), with D3(BJ) added. From 8 choices of reacting atoms it relaxed 195 poses with the bonds half made, tried to climb from 18 of them to saddles, and drove the bonds from 20 other starts, and found 27 paths, repeats included. The choices were of these sorts: with the molecule's H brought to an O atom bonded to two Zr, and its O to a Zr atom bonded to six O, across the bond between those; with the molecule's H brought to an O atom bonded to two Zr, and its O to a Zr atom bonded to six O; with the molecule's H brought to an O atom bonded to three Zr, and its O to a Zr atom bonded to six O, across the bond between those; with the molecule's H brought to an O atom bonded to three Zr, and its O to a Zr atom bonded to six O; with the molecule's H brought to an O atom bonded to four Zr, and its O to a Zr atom bonded to six O; with the molecule's H brought to an O atom bonded to four Zr, and its O to a Zr atom bonded to six O, across the bond between those. A second learned potential made 142 further searches for saddles and relaxed 200 poses of the adsorbed gas. The path that is given began as the second potential's proposal. 7 of the lowest paths were then tried in DFT. The record gives one that runs downhill from the gas if there is one, and otherwise the lowest, preferring those without side reactions. Each saddle has a negative curvature in DFT, and was followed down on both sides. A lower path, or another reaction altogether, may exist. Any barrier between the gas and the path's start wasn't searched for in DFT. For the product, DFT also began from a like step's form, with this step's elements put in and relaxed on a learned potential.", "zero_point_terms": "They are harmonic, from the vibrations of 13 atoms at and around the reacting bonds, with all the others held. Each is for r²SCAN+rVV10's own states, and needn't suit a method whose value is between others. DFT's are from central differences of 0.03 Å, which soften the turning of an X–H, so that a free H₂'s or HF's reads up to about 200i cm⁻¹. "}, "known_errors": ["This sort of step missed our check against measurements. Against 2 measured activation energies of water's and methanol's sticking on Si(001), with zero-point terms added, r²SCAN+rVV10 was off by 0.45 eV on average (123% of their mean size), and too low in each. On the same structures the error was 0.27 eV (74%) in HSE06-D3(BJ), 0.33 eV (92%) in rev-vdW-DF2, 0.15 eV (40%) in RPBE. An apparent activation energy of sticking is only a rough measure of the saddle's energy from the gas. No precursor was checked. These checks, and any counts of repeated searches, are from calculations in our DFT code, another code. On our DFT code's structures for 81 cases, VASP's barriers and energies differed from that code's by a mean 0.016 eV in r²SCAN+rVV10 (1.4% of their mean size), by 0.009 eV or less in HSE06-D3(BJ) and RPBE (under 1%), and by 0.031 eV in rev-vdW-DF2 (3%). In the 38 quickest of 64 cases that were repeated whole, r²SCAN+rVV10's values differed by a median 0.013 eV (1%). But three of those searches ended with another path or site, and had values up to fourfold, or 1.5 eV, apart.", "In 97 random steps of this kind, searched with one potential, a second search with twice the tries found a path more than 0.1 eV lower, or one with no barrier, in 16, where barriers averaged 0.9 eV. Three slower ones hadn't ended, and neither search can find a mechanism that wasn't among its routes.", "In our DFT code, a finer k-mesh moved barriers and reaction energies by under 0.01 eV on average (under 1%), and by 0.17 eV at most.", "Energies are electronic ones, extrapolated to no smearing, with no zero-point, thermal or entropy terms and no spin–orbit coupling. They hold for this slab and coverage, and the slab's size wasn't varied for this case."], "reacting_bonds": {"site_and_mechanism": "with the molecule's H brought to an O atom bonded to two Zr, and its O to a Zr atom bonded to six O", "bonds_to_form": ["H110–O107", "O109–Zr93"], "bonds_to_break": ["H110–O109"]}, "outcome": "One saddle was found on the path.", "values": [{"quantity": "barrier", "definition": "The energy of the saddle less that of the adsorbed complex. The path itself starts 0.11 eV above the latter, and no barrier between those two was calculated.", "eV": null}, {"quantity": "saddle's energy from the gas", "definition": "The energy of the saddle less that of the reactants apart. It's negative where the saddle lies below the gas's level.", "eV": null}, {"quantity": "reverse barrier", "definition": "The energy of the saddle less that of the path's end.", "eV": {"r²SCAN+rVV10": 0.24, "HSE06-D3(BJ)": 0.29, "rev-vdW-DF2": 0.2, "RPBE": 0.29}, "agreement": "The slab's 3 methods with dispersion span 0.09 eV, or 37% of r²SCAN+rVV10's value.", "zero_point_term_to_add_eV": {"r²SCAN+rVV10": -0.09}}, {"quantity": "adsorption energy", "definition": "The energy of the adsorbed complex less that of the reactants apart. It's negative where the gas binds, before it reacts. Only places near the reacting sites were searched.", "eV": {"r²SCAN+rVV10": -1.35, "HSE06-D3(BJ)": -1.27, "rev-vdW-DF2": -1.21, "RPBE": -0.61}, "agreement": "The slab's 3 methods with dispersion agree on the sign, and span 0.14 eV, or 10% of r²SCAN+rVV10's value. RPBE, without dispersion, has the same sign as r²SCAN+rVV10.", "zero_point_term_to_add_eV": {"r²SCAN+rVV10": 0.1}}, {"quantity": "reaction energy", "definition": "The energy of the path's end less that of the reactants apart. It's negative where the step releases energy. The product is the minimum in which this path ends, and may not be the lowest.", "eV": {"r²SCAN+rVV10": -1.36, "HSE06-D3(BJ)": -1.38, "rev-vdW-DF2": -1.2, "RPBE": -0.75}, "agreement": "The slab's 3 methods with dispersion agree on the sign, and span 0.18 eV, or 13% of r²SCAN+rVV10's value. RPBE, without dispersion, has the same sign as r²SCAN+rVV10.", "zero_point_term_to_add_eV": {"r²SCAN+rVV10": 0.09}}, {"quantity": "reaction energy to the lowest product found", "definition": "The same equation's energy, to the lowest product found, which DFT relaxed from a form that this or a like step had reached. This case's series take this value. Its route or site, before it relaxed: with the OH bridging two Zr, and the H on the path's own O. In it Zr90 is bonded to O95, O76, O81, O109, O85, O100 and O69; Zr97 is bonded to O73, O76, O94, O107, O100, O103 and O109; O107 is bonded to H110, Zr97 and Zr83; O109 is bonded to H111, Zr90 and Zr97; H110 is bonded to O107.", "eV": {"r²SCAN+rVV10": -1.65, "HSE06-D3(BJ)": -1.52, "rev-vdW-DF2": -1.45, "RPBE": -0.77}, "agreement": "The slab's 3 methods with dispersion agree on the sign, and span 0.20 eV, or 12% of r²SCAN+rVV10's value. RPBE, without dispersion, has the same sign as r²SCAN+rVV10."}], "rate_constants": {"about": "log₁₀ of rates in s⁻¹ over one saddle at one site, by harmonic transition-state theory. Each takes its method's energies, and r²SCAN+rVV10's quantum vibrations of the atoms that the zero-point terms cover, with those under 50 cm⁻¹ raised to that. The spread is that of the methods with dispersion. It isn't the whole error, since tunnelling, other paths, anharmonic motion and the other atoms' entropy are left out. None is given where a barrier is too low for the theory, or from a molecule that the method binds by under 3kT. They haven't been checked against measurements, and aren't rates of growth or etching.", "tables": [{"of": "Backwards from the path's end over the saddle.", "rates": [{"celsius": 100, "log10_per_second": {"r²SCAN+rVV10": 10.3, "HSE06-D3(BJ)": 9.7, "rev-vdW-DF2": 10.9, "RPBE": 9.6}, "spread_in_decades": 1.2}, {"celsius": 200, "log10_per_second": {"r²SCAN+rVV10": 10.7, "HSE06-D3(BJ)": 10.3, "rev-vdW-DF2": 11.2, "RPBE": 10.2}, "spread_in_decades": 0.9}, {"celsius": 300, "log10_per_second": {"r²SCAN+rVV10": 11.0, "HSE06-D3(BJ)": 10.6, "rev-vdW-DF2": 11.4, "RPBE": 10.6}, "spread_in_decades": 0.8}, {"celsius": 400, "log10_per_second": {"r²SCAN+rVV10": 11.2, "HSE06-D3(BJ)": 10.9, "rev-vdW-DF2": 11.5, "RPBE": 10.8}, "spread_in_decades": 0.6}]}]}, "notes": ["HSE06-D3(BJ)'s exact exchange is on VASP's coarser grid (PRECFOCK = Fast). "], "states": {"about": "All of these are r²SCAN+rVV10's, unless a key names another method. An atom's number is its place in the cell, and a bonded neighbour is any atom within about 1.3 times the sum of the covalent radii, which at a saddle can be a mere contact. Energies count from the surface before the step, with any arriving gas far away. An imaginary wavenumber is from DFT's curvature along a direction that the optimiser's model gave, so its size is roughly a lower limit. Stiff vibrations are the harmonic ones above 1300 cm⁻¹, of the atoms around the reacting bonds alone. A slab's gap and edges are those of the whole thin slab at its k-points, surface states and underside included, so they aren't the material's own. Where a molecule has no bound empty level, its LUMO is a state of its box. The dipole is the whole cell's, and is positive where its positive end is on top. Bader's charges are from VASP's smooth valence density, in basins that critic2 found, and in tests lay up to 0.23 e from those of our DFT code (about 6% of Si's, and 10% of H's). ", "in_order": [{"state": "the surface before the step", "is": "a minimum", "bonded_neighbours_Å": {"Zr93": "O72 2.02, O105 2.08, O86 2.11, O96 2.17, O81 2.24, O100 2.24", "O107": "Zr97 1.98, Zr83 1.98"}, "bader_charges_e": {"Zr93": 2.65, "O107": -1.21}, "gap_eV": {"r²SCAN+rVV10": 4.16, "HSE06-D3(BJ)": 5.25}, "band_edges_from_the_vacuum_eV": {"r²SCAN+rVV10": {"highest_filled": -6.88, "lowest_empty": -2.72}, "HSE06-D3(BJ)": {"highest_filled": -7.57, "lowest_empty": -2.32}}, "dipole_e_Å": 0.0}, {"state": "the arriving gas", "is": "a molecule of H₂O", "lengths_Å": {"H110–O109": 0.96}, "stiff_vibrations_per_cm": [1629, 3778, 3882], "bonded_neighbours_Å": {"O109": "H110 0.96, H111 0.96", "H110": "O109 0.96"}, "bader_charges_e": {"O109": -1.25, "H110": 0.62}, "homo_lumo_gap_eV": {"r²SCAN+rVV10": 7.19, "HSE06-D3(BJ)": 7.95}}, {"state": "the adsorbed complex", "is": "a minimum off the path, the lowest that was found with the gas whole, which may lie at another site", "energy_eV": -1.35, "lengths_Å": {"H110–O109": 1.04, "O109–Zr88": 2.26, "H110–O106": 1.51}, "stiff_vibrations_per_cm": [1614, 2347, 3783], "bonded_neighbours_Å": {"Zr88": "O96 2.10, O77 2.13, O79 2.13, O86 2.14, O101 2.18, O67 2.21, O109 2.26", "O106": "Zr99 2.03, Zr82 2.06", "O109": "H111 0.96, H110 1.04, Zr88 2.26", "H110": "O109 1.04"}, "bader_charges_e": {"Zr88": 2.68, "O106": -1.27, "O109": -1.33, "H110": 0.69, "sum over the atoms from the gas": 0.0}, "gap_eV": {"r²SCAN+rVV10": 4.17, "HSE06-D3(BJ)": 5.25}, "dipole_e_Å": 0.13, "other_bonds_since_the_reactants": "Zr88–O109 formed"}, {"state": "the path's start", "is": "a minimum", "energy_eV": -1.25, "lengths_Å": {"H110–O107": 1.99, "O109–Zr93": 2.19, "H110–O109": 0.98}, "other_bonds_since_the_reactants": "Zr93–O100 parted"}, {"state": "the saddle", "is": "a saddle", "lengths_Å": {"H110–O107": 1.27, "O109–Zr93": 2.12, "H110–O109": 1.19}, "angles_deg": {"O109–H110–O107": 168, "H110–O109–Zr93": 110}, "imaginary_wavenumber_per_cm": 720, "stiff_vibrations_per_cm": [1639, 3359], "bonded_neighbours_Å": {"Zr93": "O96 2.04, O105 2.07, O72 2.09, O86 2.11, O109 2.12, O81 2.24", "O107": "Zr83 2.08, Zr97 2.10", "O109": "H111 0.99, H110 1.19, Zr93 2.12", "H110": "O109 1.19"}, "bader_charges_e": {"Zr93": 2.65, "O107": -1.29, "O109": -1.33, "H110": 0.65, "sum over the atoms from the gas": -0.01}, "gap_eV": {"r²SCAN+rVV10": 4.13, "HSE06-D3(BJ)": 5.22}, "dipole_e_Å": -0.11, "other_bonds_since_the_reactants": "Zr93–O100 parted"}, {"state": "the path's end", "is": "a minimum", "energy_eV": -1.36, "lengths_Å": {"H110–O107": 0.98, "O109–Zr93": 1.98, "H110–O109": 1.99}, "stiff_vibrations_per_cm": [3445, 3518], "bonded_neighbours_Å": {"Zr93": "O109 1.98, O96 2.06, O105 2.09, O86 2.15, O72 2.17, O81 2.26", "O107": "H110 0.98, Zr97 2.17, Zr83 2.20", "O109": "H111 0.98, Zr93 1.98", "H110": "O107 0.98"}, "bader_charges_e": {"Zr93": 2.65, "O107": -1.34, "O109": -1.31, "H110": 0.66, "sum over the atoms from the gas": 0.02}, "gap_eV": {"r²SCAN+rVV10": 4.14, "HSE06-D3(BJ)": 5.23}, "dipole_e_Å": -0.16, "other_bonds_since_the_reactants": "Zr93–O100 parted"}]}, "structures": {"about": "Positions in Å of the reacting groups and the atoms that hold them, with the vacuum along +z. The slab is periodic in its plane, so two bonded atoms may be printed a cell apart. The minima and saddles are r²SCAN+rVV10's.", "the path's start": "O72 -1.08 6.61 11.67; O81 -3.01 7.57 13.05; Zr83 2.03 9.26 13.38; O86 0.93 7.50 13.62; Zr93 -1.04 6.75 13.73; O96 0.16 5.12 13.85; Zr97 -0.62 11.07 13.93; O105 -2.34 5.28 14.38; O107 0.85 9.97 14.82; O109 -0.94 7.91 15.57; H110 -0.08 8.39 15.58; H111 -1.59 8.74 15.41", "the saddle": "O72 -1.09 6.60 11.67; O81 -3.00 7.58 13.06; Zr83 2.06 9.23 13.32; O86 0.93 7.51 13.46; Zr93 -1.03 6.78 13.74; O96 0.18 5.14 13.91; Zr97 -0.67 11.08 13.92; O105 -2.33 5.30 14.38; O107 0.75 9.82 14.83; O109 -0.72 7.98 15.47; H110 0.08 8.83 15.23; H111 -1.48 8.58 15.63", "the path's end": "O72 -1.09 6.62 11.67; O81 -3.02 7.57 13.06; Zr83 2.12 9.19 13.27; O86 0.95 7.53 13.57; Zr93 -1.04 6.79 13.84; O96 0.18 5.14 13.92; Zr97 -0.69 11.09 13.90; O105 -2.35 5.25 14.37; O107 0.84 9.92 14.90; O109 -0.98 7.76 15.56; H110 0.44 9.15 15.36; H111 -1.55 8.54 15.69"}, "run_times": ["search for the step's paths with the learned potential PET-MAD and D3(BJ) (111 atoms): 3,915 s on 16 vCPUs (AMD EPYC).", "first guesses at the step's saddles with the learned potential PET-MAD and D3(BJ) (111 atoms): 300 s on 16 vCPUs (AMD EPYC).", "searches for saddles and their ends with a learned potential, and not DFT, 3 runs (111 atoms): 4 to 165 s each on one shared H100.", "turning groups about their bonds, with no energies: 2 s on 4 vCPUs (AMD EPYC).", "relaxations with a learned potential, and not DFT, 2 runs (111 atoms): 31 to 62 s each on one shared H100.", "checks of the proposed structures with the learned potential PET-MAD and D3(BJ), 2 runs (111 atoms): 22 to 210 s each on 8 vCPUs (Intel Xeon).", "r²SCAN+rVV10 relaxation in VASP, with the learned potential PET-MAD choosing the steps, 9 runs (108 to 111 atoms): 330 to 703 s each on 32 vCPUs (AMD EPYC, Intel Xeon).", "r²SCAN+rVV10 single point in VASP, after a rough start in RPBE, 13 runs (108 to 111 atoms): 226 to 338 s each on 32 vCPUs (AMD EPYC, Intel Xeon).", "r²SCAN+rVV10 relaxation of a molecule in VASP, with the learned potential PET-MAD choosing the steps (3 atoms): 92 s on 8 vCPUs (Intel Xeon).", "r²SCAN+rVV10 single point of a molecule in VASP, after a rough start in RPBE (3 atoms): 86 s on 8 vCPUs (Intel Xeon).", "r²SCAN+rVV10 search for saddles and their ends in VASP, with the learned potential PET-MAD choosing the steps (111 atoms): 7,811 s on 32 vCPUs (AMD EPYC).", "search for the lowest product with the learned potential PET-MAD and D3(BJ) (111 atoms): 239 s on 16 vCPUs (AMD EPYC).", "r²SCAN+rVV10 relaxation in VASP, by a preconditioned L-BFGS (111 atoms): 1,152 s on 32 vCPUs (Intel Xeon).", "rev-vdW-DF2 single point in VASP, after a rough start in RPBE, 5 runs (108 to 111 atoms): 252 to 425 s each on 16 vCPUs (AMD EPYC, Intel Xeon).", "RPBE single point in VASP, after a rough start in RPBE, 5 runs (108 to 111 atoms): 161 to 280 s each on 16 vCPUs (AMD EPYC, Intel Xeon).", "HSE06-D3(BJ) single point in VASP, after a rough start in RPBE, 5 runs (108 to 111 atoms): 702 to 1,156 s each on 32 vCPUs (AMD EPYC).", "rev-vdW-DF2 single point of a molecule in VASP, after a rough start in RPBE (3 atoms): 31 s on 8 vCPUs (AMD EPYC).", "RPBE single point of a molecule in VASP, after a rough start in RPBE (3 atoms): 17 s on 8 vCPUs (AMD EPYC).", "HSE06-D3(BJ) single point of a molecule in VASP, after a rough start in RPBE (3 atoms): 25 s on 8 vCPUs (AMD EPYC).", "r²SCAN+rVV10 force constants by finite differences in VASP, 4 runs (108 to 111 atoms): 5,970 to 9,328 s each on 32 vCPUs (AMD EPYC, Intel Xeon).", "r²SCAN+rVV10 force constants by finite differences in VASP (3 atoms): 363 s on 8 vCPUs (AMD EPYC)."]}